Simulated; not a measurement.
{"formula": "Ba5(BO3)3F", "space_group": "Pnma", "property": "relaxed structure and ground state", "method": {"name": "PBEsol", "program": "VASP 6.6.1", "in_general": "The crystal is relaxed with density functional theory in VASP, a plane-wave PAW code, using PBEsol, a GGA functional, with spin. DFT starts from a learned potential's guess (PET-MAD or PET-OMat) where that lies near the starting structure, and from the starting structure too where the guess goes far. A few collinear magnetic orders are tried wherever a moment survives, and the relaxation keeps the starting symmetry unless such an order lowers it. All this is at 0 K, for perfectly ordered crystals, without zero-point energy, spin–orbit coupling, a Hubbard U or long-range dispersion forces. VASP gives the energies, forces and stresses, and our own optimiser moves the atoms and the cell, with the stress corrected for the finite cutoff."}, "values": {"volume_Å3_per_atom": 15.87, "density_g_per_cm3": 5.13, "formation_energy_eV_per_atom": -2.968, "band_gap_eV": 4.11, "least_direct_gap_eV": 4.11, "magnetic_order": "none"}, "structure": {"cell": {"a": 7.602, "b": 14.7, "c": 10.224}, "sites": [["Ba", "4c", 0.2131, 0.25, 0.0201], ["Ba", "8d", 0.0253, 0.6108, 0.2533], ["Ba", "8d", 0.2496, 0.1191, 0.3743], ["B", "4c", 0.2221, 0.25, 0.6142], ["B", "8d", 0.1977, 0.0402, 0.0607], ["O", "4c", 0.0669, 0.25, 0.544], ["O", "4c", 0.2198, 0.25, 0.7506], ["O", "4c", 0.3825, 0.25, 0.5503], ["O", "8d", 0.0915, 0.0901, 0.1447], ["O", "8d", 0.2221, 0.0387, 0.6056], ["O", "8d", 0.2241, 0.0683, 0.9322], ["F", "4c", 0.3863, 0.25, 0.2359]], "relaxed_in": "PBEsol", "starting_structure": "a measured one from the Crystallography Open Database", "before_relaxation": {"space_group": "Pnma", "cell": {"a": 7.608, "b": 14.83, "c": 10.287}, "sites": [["Ba", "4c", 0.2123, 0.25, 0.0207], ["Ba", "8d", 0.0262, 0.6101, 0.2517], ["Ba", "8d", 0.2441, 0.1195, 0.3737], ["B", "4c", 0.2194, 0.25, 0.6147], ["B", "8d", 0.1996, 0.0407, 0.0597], ["O", "4c", 0.0654, 0.25, 0.5461], ["O", "4c", 0.2187, 0.25, 0.7494], ["O", "4c", 0.3794, 0.25, 0.5507], ["O", "8d", 0.0919, 0.0884, 0.1428], ["O", "8d", 0.2193, 0.0373, 0.6052], ["O", "8d", 0.2265, 0.0685, 0.9336], ["F", "4c", 0.3984, 0.25, 0.2351]]}}, "measured": ["Measured at an unlisted temperature: a = 7.608 Å, b = 14.830 Å and c = 10.287 Å (Rashchenko et al., Journal of Applied Crystallography, 2013; COD 2300387). The relaxed volume is 1.6% smaller. In the measured cell, the relaxed fractional coordinates put every atom within 0.10 Å of its measured place."], "notes_on_the_results": {"notes": ["Relaxed Ba₅(BO₃)₃F: space group Pnma, 72 atoms in the primitive cell, 15.87 Å³ per atom, 5.13 g/cm³", "Neighbours: Ba1 has 1 F at 2.57 Å and 7 O at 2.61 to 2.83 Å. Ba2 has 9 O at 2.60 to 3.19 Å. Ba3 has 2 F at 2.60 and 3.55 Å and 6 O at 2.64 to 2.94 Å [1 more O at 3.60 Å]. B1 and B2 have 3 O at 1.38 to 1.39 Å. O1, O2 and O3 have 1 B at 1.38 to 1.39 Å and 5 Ba at 2.61 to 3.00 Å. O4 has 1 B at 1.39 Å and 4 Ba (3 at 2.64 to 2.83 and 1 at 3.19 Å). O5 has 1 B at 1.39 Å and 3 Ba (1 at 2.60, 1 at 2.65 and 1 at 2.66 Å). O6 has 1 B at 1.39 Å and 4 Ba at 2.71 to 2.83 Å. F has 6 Ba (3 at 2.57 to 2.60 and 3 at 3.52 to 3.55 Å). The shortest Ba–B distance is 3.05 Å and Ba–Ba 3.80 Å.", "Formation energy: −2.968 eV per atom, from bcc Ba (space group Im-3m), α-rhombohedral B (space group R-3m), O₂ molecules and F₂ molecules.", "Magnetism: no moments survive from a start with parallel spins.", "Band gap (PBEsol): 4.11 eV, direct, at Γ."]}, "run_times": {"this_calculation": ["The learned potential PET-MAD, first guess at the structure, which DFT may not use (72 atoms): 19 s on 4 vCPUs (AMD EPYC).", "VASP, PBEsol single point, 2 runs (72 atoms): 11 min (4 k-points, spin-polarised, light settings) and 15 min (16 k-points) on 32 vCPUs (Intel Xeon).", "The learned potential PET-OMat, finite-difference Hessian to precondition DFT's relaxation (72 atoms): 19 s on 4 vCPUs (AMD EPYC).", "VASP, PBEsol relaxation (72 atoms, 4 k-points, 4 steps): 21 min on 32 vCPUs (AMD EPYC).", "VASP, PBEsol single point with band energies (72 atoms, 12 k-points, bands at 32 k-points): 32 min on 32 vCPUs (Intel Xeon).", "Together these used 42 vCPU-hours."]}}